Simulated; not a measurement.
{"material": "amorphous Si₇₀Al₃₀ oxide", "nominal_atomic_percent": {"Al": 10.53, "O": 64.91, "Si": 24.56}, "how_its_cells_were_made": "The learned potential PET-MAD-S 1.6 cooled 6 melts of about 98 atoms (starting temperature 4300 to 4500 K) at 95 to 99 K/ps, with its pressure corrected to DFT's, to 45% of their starting temperature, and then to 300 K in a few ps. VASP, in r²SCAN+rVV10 without spin, then relaxed each glass's atoms and volume at 0 K. Springs kept the hot anions from pairing. So fast a quench leaves more disorder than a real glass has, and the composition may really crystallise or unmix.", "cell": "Number 5 of 6. One cell's values scatter about the glass's.", "atoms_in_the_cell": {"Al": 12, "O": 66, "Si": 24}, "structure": {"method": "A learned potential's quench, last relaxed in r²SCAN+rVV10 by our DFT code.", "cubic_cell_side_angstrom": 11.412, "positions_angstrom": {"Al": [[2.73, 11.11, 0.82], [7.21, 11.26, 8.98], [7.56, 8.89, 2.17], [6.48, 7.21, 3.99], [4.38, 11.39, 10.18], [5.24, 1.73, 3.8], [1.44, 3.84, 2.42], [0.07, 3.09, 11.31], [6.65, 4.51, 7.21], [5.42, 1.49, 7.79], [2.05, 4.52, 9.23], [0.96, 1.31, 2.65]], "O": [[8.26, 7.07, 9.44], [1.1, 4.94, 5.28], [6.31, 5.57, 8.72], [4.23, 7.94, 0.7], [7.81, 4.49, 1.85], [8.25, 10.66, 5.44], [3.73, 1.79, 4.64], [6.98, 11.33, 0.26], [8.65, 1.73, 6.19], [5.51, 1.15, 2.22], [4.01, 5.27, 4.27], [10.14, 8.85, 5.06], [1.98, 6.82, 0.48], [5.06, 5.5, 6.73], [5.73, 3.54, 3.32], [8.56, 8.26, 0.92], [0.59, 5.24, 1.94], [0.93, 4.7, 10.76], [2.31, 2.8, 9.17], [7.01, 5.6, 4.16], [7.8, 2.35, 0.39], [7.64, 9.59, 8.93], [9.57, 8.34, 7.59], [5.95, 3.04, 7.48], [4.88, 5.5, 1.71], [0.89, 2.79, 3.8], [5.68, 0.84, 9.43], [7.76, 8.41, 4.02], [9.47, 0.35, 0.84], [0.24, 1.74, 10.26], [0.27, 7.23, 6.39], [8.36, 3.35, 4.16], [3.66, 5.27, 9.19], [2.81, 6.64, 6.19], [1.24, 5.28, 7.9], [5.12, 7.51, 4.99], [6.76, 0.33, 7.29], [4.5, 10.97, 0.49], [0.21, 9.85, 6.95], [2.69, 9.43, 7.53], [4.62, 7.61, 8.16], [3.15, 3.7, 2.4], [4.54, 9.93, 9.32], [9.98, 3.78, 0.36], [3.85, 1.15, 7.23], [10.79, 6.93, 0.25], [1.41, 0.28, 8.37], [8.23, 4.4, 6.58], [6.46, 1.14, 4.84], [8.47, 0.74, 9.76], [7.86, 4.71, 10.64], [9.94, 8.91, 10.16], [2.72, 0.58, 10.56], [8.98, 10.11, 2.91], [2.36, 0.47, 2.26], [2.72, 8.09, 9.83], [2.05, 11.39, 5.83], [1.74, 2.53, 6.23], [10.82, 9.51, 1.17], [11.06, 0.24, 2.9], [6.36, 7.47, 2.22], [10.56, 3.33, 5.74], [6.27, 10.02, 2.33], [0.86, 2.56, 1.36], [6.16, 6.66, 11.08], [2.15, 9.52, 0.53]], "Si": [[2.91, 1.38, 5.95], [10.78, 8.55, 6.54], [0.65, 5.94, 0.5], [7.53, 0.63, 5.87], [3.62, 8.8, 8.69], [8.41, 3.83, 0.47], [7.23, 6.05, 10.06], [8.25, 0.87, 11.33], [8.83, 8.55, 9.02], [8.84, 9.55, 4.47], [10.04, 8.38, 0.28], [4.4, 4.52, 2.9], [2.75, 8.15, 0.04], [1.62, 10.6, 7.18], [1.32, 6.02, 6.49], [0.71, 3.36, 5.33], [5.38, 6.89, 1.06], [5.83, 11.24, 1.42], [7.31, 4.25, 3.36], [8.95, 3.24, 5.7], [10.16, 10.79, 1.92], [4.72, 6.03, 8.32], [4.21, 6.3, 5.49], [1.63, 1.39, 9.53]]}}, "density": {"method": "The volume that VASP's r²SCAN+rVV10 gave after the learned potential's quench.", "known_error": "It was 4% from the measured density (root mean square) in 45 oxide glasses and dense films.", "g_per_cm3": 2.29}, "thermal_conductivity": {"method": "Calculated by the harmonic theory of Allen and Feldman, in r²SCAN+rVV10 without spin, by our plane-wave PAW DFT code. That relaxed the cell's atoms again at its volume, to 0.003 eV/Å, and found its force constants by perturbation theory, at 500 eV and Γ. They were interpolated to 4×4×4 wavevectors, with the long-ranged forces of the Born charges. A mode's diffusivity sums its couplings to the others by the heat flux, and we gave that sum's delta function a Gaussian's standard deviation of 1.4 meV, which is four spacings of the lower half of the modes. The modes have Bose–Einstein statistics, and the structure is frozen at every temperature. Anharmonicity, the long free paths of sound waves, any electrons' heat and a film's interfaces are left out.", "known_error": "It usually reads low, and it failed its check on films. For about 55 bulk oxide glasses at room temperature, it gave a median 0.8 of the measured value, and 0.65 to 1.1 for eight in ten. About a quarter of those were measured as diffusivities, which we multiplied by our own heat capacities. For 19 oxide and nitride films the median was 0.8 too, but that range was 0.5 to 1.6, and it predicted the changes between one laboratory's films no better than assuming none. In–Zn and In–Ga–Zn oxides read 0.45 to 0.75, and no oxide of Hf or Zr could be checked. Other temperatures are nearly unchecked, and the cold values can be much lower still, as Si₃N₄'s was at 100 K.", "at_300_k_w_per_m_k": 1.03, "along_x_y_and_z_at_300_k_w_per_m_k": [1.04, 1.13, 0.913], "by_temperature_w_per_m_k": {"100 K": 0.5, "150 K": 0.705, "200 K": 0.848, "250 K": 0.951, "300 K": 1.03, "400 K": 1.13, "500 K": 1.2, "600 K": 1.24}}, "dielectric_response": {"method": "Perturbation theory in r²SCAN+rVV10 by our DFT code, on a shifted 2×2×2 mesh, with the ions' part from the harmonic modes at Γ. One soft mode can dominate that part in a cell.", "known_error": "These weren't themselves checked against measurements. In 356 oxide cells both constants were a median 2% above those of a method in VASP, whose static constant erred by about 25% against measured oxides. That one was 1.6 to 1.8 times too high for five of nine films with much La or Zr, and only 0.4 to 0.6 of the four highest measured constants, those of Nb₂O₅, SrTa₂O₆, LaLuO₃ and a bismuth borate.", "electronic_dielectric_constant": 2.22, "static_dielectric_constant": 4.36, "mean_born_charges_e": {"Al": 2.62, "O": -1.65, "Si": 3.23}}, "run_times": ["r²SCAN+rVV10 relaxation, perturbation theory with a field and Allen–Feldman sums in our DFT code (102 atoms): 415 s on 16 vCPUs (AMD EPYC)."]}